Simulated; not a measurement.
{"formula": "Hf2Al", "space_group": "P6_3/mmc", "property": "plasma frequency and Fermi velocity", "method": {"name": "r²SCAN", "program": "The DFT code and BoltzTraP2 26.3.1", "known_error": "In our tests on 28 metals, its plasma frequencies missed the measured ones by 13% in the median and were mostly too high, most of all in the magnets Fe and FeSn, at 1.7 and 2.6 times the measured."}, "notes": ["BoltzTraP2 interpolated the bands from 900 irreducible k-points. The sums over the Fermi surface are at 300 K, without spin–orbit coupling. The plasma frequency is Drude's, unscreened. All electrons are taken to have one mean free path λ, which isn't calculated. Correlations that make electrons heavier are left out."], "structure": {"cell": {"a": 4.818, "c": 5.888}, "sites": [["Hf", "2a", 0, 0, 0], ["Hf", "2c", "1/3", "2/3", 0.25], ["Al", "2d", "1/3", "2/3", 0.75]], "relaxed_in": "r²SCAN", "starting_structure": "a calculated one from the Alexandria database"}, "values": {"plasma_frequency_eV": 3.86, "rms_fermi_velocity_1e5_m_per_s": 3.9, "resistivity_times_mean_free_path_1e-16_ohm_m2": 13.2, "lowest_plasma_frequency_eV": 3.57, "highest_plasma_frequency_eV": 4.39, "resistivity_times_mean_free_path_along_best_axis_1e-16_ohm_m2": 11.0, "resistivity_times_mean_free_path_along_worst_axis_1e-16_ohm_m2": 14.6}, "ground_state": {"method": "r²SCAN", "program": "dft", "energy_above_hull_meV_per_atom": 37, "magnetic_order": "none"}, "notes_on_the_results": {"notes": ["The plasma frequency is 3.57 eV in the ab plane and 4.39 along c, with a root mean square of 3.86. On their own k-mesh, these sums have 0.74 states per eV and atom at the Fermi level.", "The resistivity times λ is 14.6 × 10⁻¹⁶ Ω m² in the ab plane and 11.0 along c, with a harmonic mean of 13.2."]}, "run_times": {"this_property": ["r²SCAN single point with band energies, 2 runs (6 atoms, 448 k-points): 11 s (bands at 70 k-points) and 19 s (bands at 144 k-points) on 4 vCPUs (Intel Xeon).", "r²SCAN single point with band energies, 5 runs (6 atoms, 448 k-points): from 4 s (bands at 360 k-points) to 7 s (bands at 320 k-points) on 16 vCPUs (AMD EPYC), summing to 30 s.", "BoltzTraP2, band interpolation and Boltzmann transport, 4 runs (6 atoms, 4 bands): from 3 s (70 irreducible k-points) to 8 s (900 irreducible k-points) on 4 vCPUs (Intel Xeon), summing to 18 s.", "Together these used 11 vCPU-minutes."]}}